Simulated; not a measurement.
{"series": "Capture at the levels of Ba_Hf–Ti_Hf in monoclinic HfO₂", "what_changes": "the charge", "about": "These values are gathered from the members' own records, and the series may have further members that aren't given here. A pair of members is compared in the methods that have both. The methods disagree on it if two put it in opposite orders, each by more than any stated margin, and it's otherwise too close to tell if one is within that margin. Signs are counted likewise. A percentage is null where the mean size is within the margin. Agreement between methods doesn't show that they're right.", "quantities": [{"quantity": "the level above the valence band, in eV", "methods_and_checks": ["DFT, in supercells of 120 to 224 sites, with the screened hybrid HSE06, r²SCAN with 1/ε∞ of exact exchange (DD-r²SCAN), the middle-range hybrid HISS and plain r²SCAN. Each has its own band edges and its own curves, along the line between the two charges' minima. A small v is a vacancy. HSE06's levels passed their lab check, missing 55 measured ones, mostly in Si, Ge and GaN, by 0.13 eV on average (10% of the gap), while HISS's and r²SCAN's failed it. HSE06's differences within a host missed by 0.14 eV, nearly their own mean size, its only three in oxides were about 0.4 eV too shallow, and no gate oxide or silicon nitride was checked."], "members": [{"member": "(0/-1)", "note": "-1 is never the stable charge. Its own record has further notes.", "HSE06": 1.87, "DD-r²SCAN": 2.16, "HISS": 2.46, "r²SCAN": 0.9}, {"member": "(-1/-2)", "note": "-1 is never the stable charge.", "HSE06": 1.58, "DD-r²SCAN": 2.05, "HISS": 2.03, "r²SCAN": 0.95}, {"member": "(-2/-3)", "HSE06": 4.51, "DD-r²SCAN": 4.83, "HISS": 4.75, "r²SCAN": 4.01}], "agreement": {"margin": 0.03, "all methods": {"on_each_member's_sign": {"agree": 3, "disagree": 0}}, "DD-r²SCAN against HSE06": {"on_each_member's_sign": {"agree": 3, "disagree": 0}, "on_each_pair's_order": {"agree": 3, "disagree": 0}, "mean_difference": 0.36, "mean_absolute_difference_as_percent_of_the_mean_size": 13.6, "mean_absolute_difference_in_changes_between_members_as_percent_of_their_mean_size": 6.1}, "HISS against HSE06": {"on_each_member's_sign": {"agree": 3, "disagree": 0}, "on_each_pair's_order": {"agree": 3, "disagree": 0}, "mean_difference": 0.427, "mean_absolute_difference_as_percent_of_the_mean_size": 16.1, "mean_absolute_difference_in_changes_between_members_as_percent_of_their_mean_size": 11.9}, "r²SCAN against HSE06": {"on_each_member's_sign": {"agree": 3, "disagree": 0}, "mean_difference": -0.7, "mean_absolute_difference_as_percent_of_the_mean_size": 26.4, "mean_absolute_difference_in_changes_between_members_as_percent_of_their_mean_size": 16.0}}}, {"quantity": "the mean of the two charges' relaxation energies, in eV", "methods_and_checks": ["DFT, in supercells of 120 to 224 sites, with the screened hybrid HSE06, r²SCAN with 1/ε∞ of exact exchange (DD-r²SCAN), the middle-range hybrid HISS and plain r²SCAN. Each has its own band edges and its own curves, along the line between the two charges' minima. A small v is a vacancy. These missed their lab check: 20 in HSE06, mostly in GaN, were too large by 0.17 eV on average (53% of their mean), as an offset and not a factor, though changes within a host were good to 28%."], "members": [{"member": "(0/-1)", "note": "-1 is never the stable charge. Its own record has further notes. r²SCAN's rests on an extended curve.", "HSE06": 2.61, "DD-r²SCAN": 2.71, "HISS": 2.8, "r²SCAN": 2.32}, {"member": "(-1/-2)", "note": "-1 is never the stable charge. r²SCAN's rests on an extended curve.", "HSE06": 1.4, "DD-r²SCAN": 1.47, "HISS": 1.57, "r²SCAN": 1.15}, {"member": "(-2/-3)", "note": "r²SCAN's rests on an extended curve.", "HSE06": 1.1, "DD-r²SCAN": 1.14, "HISS": 1.2, "r²SCAN": 0.97}], "agreement": {"margin": 0.03, "all methods": {"on_each_member's_sign": {"agree": 3, "disagree": 0}, "on_each_pair's_order": {"agree": 3, "disagree": 0}}, "DD-r²SCAN against HSE06": {"on_each_member's_sign": {"agree": 3, "disagree": 0}, "on_each_pair's_order": {"agree": 3, "disagree": 0}, "mean_difference": 0.07, "mean_absolute_difference_as_percent_of_the_mean_size": 4.1, "mean_absolute_difference_in_changes_between_members_as_percent_of_their_mean_size": 4.0}, "HISS against HSE06": {"on_each_member's_sign": {"agree": 3, "disagree": 0}, "on_each_pair's_order": {"agree": 3, "disagree": 0}, "mean_difference": 0.153, "mean_absolute_difference_as_percent_of_the_mean_size": 9.0, "mean_absolute_difference_in_changes_between_members_as_percent_of_their_mean_size": 6.0}, "r²SCAN against HSE06": {"on_each_member's_sign": {"agree": 3, "disagree": 0}, "on_each_pair's_order": {"agree": 3, "disagree": 0}, "mean_difference": -0.223, "mean_absolute_difference_as_percent_of_the_mean_size": 13.1, "mean_absolute_difference_in_changes_between_members_as_percent_of_their_mean_size": 10.6}}}, {"quantity": "the classical barrier to capturing an electron, in eV, where the level is in the gap and the curves give one under 2.5", "methods_and_checks": ["DFT, in supercells of 120 to 224 sites, with the screened hybrid HSE06, r²SCAN with 1/ε∞ of exact exchange (DD-r²SCAN), the middle-range hybrid HISS and plain r²SCAN. Each has its own band edges and its own curves, along the line between the two charges' minima. A small v is a vacancy. These missed their lab check: half of 16 in HSE06 were 0.12 to 2.3 eV where the measured activation energy is under 0.09, so a high one doesn't show that the real capture is slow."], "members": [{"member": "(0/-1)", "note": "-1 is never the stable charge. Its own record has further notes. HSE06's and HISS's rest on an extended curve.", "HSE06": 0.01, "HISS": 0.0}, {"member": "(-1/-2)", "note": "-1 is never the stable charge."}, {"member": "(-2/-3)", "note": "r²SCAN's rests on an extended curve.", "HSE06": 0.0, "DD-r²SCAN": 0.08, "HISS": 0.08, "r²SCAN": 0.04}]}, {"quantity": "the classical barrier to capturing a hole, in eV, where the level is in the gap and the curves give one under 2.5", "methods_and_checks": ["DFT, in supercells of 120 to 224 sites, with the screened hybrid HSE06, r²SCAN with 1/ε∞ of exact exchange (DD-r²SCAN), the middle-range hybrid HISS and plain r²SCAN. Each has its own band edges and its own curves, along the line between the two charges' minima. A small v is a vacancy. These missed their lab check: half of 16 in HSE06 were 0.12 to 2.3 eV where the measured activation energy is under 0.09, so a high one doesn't show that the real capture is slow."], "members": [{"member": "(0/-1)", "note": "-1 is never the stable charge. Its own record has further notes.", "HSE06": 0.08, "DD-r²SCAN": 0.04, "HISS": 0.06}, {"member": "(-1/-2)", "note": "-1 is never the stable charge. HSE06's, DD-r²SCAN's, HISS's and r²SCAN's rest on an extended curve.", "HSE06": 0.03, "HISS": 0.08, "r²SCAN": 0.0}, {"member": "(-2/-3)", "note": "HSE06's is over 2.5."}]}]}